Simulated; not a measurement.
{"material": "amorphous Ge₂₈As₂₇Se₂₅Te₂₀", "family": "selector and phase-change alloys", "design": {"base": "Se", "second": "As", "second_percent": 27, "third": "Te", "third_percent": 20, "fourth": "Ge", "fourth_percent": 28}, "nominal_atomic_percent": {"As": 27.0, "Ge": 28.0, "Se": 25.0, "Te": 20.0}, "method": "One cell of this glass, which learned potentials quenched from the melt and DFT then relaxed. One cell's values scatter about the glass's. The melts were cooled under a load, which was chosen to bring six trial glasses near their measured densities. So fast a quench leaves more disorder than a real glass has, and the composition may really crystallise or unmix. VASP then calculated the cells in r²SCAN+rVV10 at one k-point, without spin. A cell counts as relaxed if no force is over 0.15 eV/Å. A learned potential proposes how the ions follow a strain or a field, and directions in which it slides are pinned. That can leave one cell's modulus a fifth too high. The moduli are Voigt's averages, an upper bound. Neighbours are counted within 0.4 Å of the sum of their covalent radii but not across four-membered rings, and their means are over the atoms. The mean bond length averages each kind of bond's median. The formation energy is from the elements' crystals and molecules, whose runs had their own cutoff and k-meshes, with no correction. The electrons' responses are plain r²SCAN's. The spectrum is of independent electrons on a finer mesh, with the empty bands raised by HSE06's shift. Tauc's line is fitted where α is 100,000 to 400,000 per cm. The index is at 1550 nm, from that spectrum alone. The index leaves out the defects' absorption, below the Tauc gap or under 0.25 eV in r²SCAN. A nearly gapless cell's index can be a fifth from the others'.", "check_against_measurements": {"summary": "Against measurements on chalcogenide films and glasses, this method's mean error, and its root-mean-square error in a change, were: density 3% low and 4% (32 cases, and 1 with no value); Young's modulus 14% low and 20% (32 cases); index 7% high and 11% (18 cases); dielectric constant κ 4% high and 24% (8 cases, and 2 with no value); Tauc gap 22% low and 29% (27 cases). Over amorphous materials of all sorts, they were 1% high and 2% for 50 bond lengths, and 1% high and 13% for 53 coordination numbers. Between like materials the Tauc gap did no better than predicting no change. There were too few cases to judge dielectric constant κ. No formation energy or thermal conductivity was compared.", "properties": {"density": {"bar": "met", "least_change_taken_as_resolved": "10%"}, "Young's modulus": {"bar": "missed, with an error in a change of 20%, against a bar of 13% and 44% for predicting no change", "least_change_taken_as_resolved": "22%"}, "refractive index": {"bar": "missed, with an error in a change of 11%, against a bar of 3.5% and 22% for predicting no change", "least_change_taken_as_resolved": "13%"}, "mean bond length": {"bar": "missed, with an error in a change of 2.7% among films, against a bar of 2% and 22% for predicting no change", "least_change_taken_as_resolved": "4%"}, "mean coordination number": {"bar": "missed, with an error in a change of 13% (15% among films), against a bar of 10% and 69% for predicting no change", "least_change_taken_as_resolved": "17%"}}, "failed": {"Tauc gap, between like materials": "an error in a change of 29%, against a bar of 9% and 24% for predicting no change"}}, "atoms_in_the_cell": {"As": 26, "Ge": 27, "Se": 24, "Te": 19}, "density_g_per_cm3": 4.93, "youngs_modulus_gpa": 28.713, "mean_coordination": 2.833, "mean_bond_length_angstrom": 2.507, "formation_energy_ev_per_atom": -0.025, "bulk_modulus_gpa": 20.597, "shear_modulus_gpa": 11.325, "failures": [], "structure_from_the_learned_potential": {"cubic_cell_side_angstrom": 14.111, "positions_angstrom": {"As": [[10.785, 9.964, 11.589], [11.977, 13.912, 0.284], [3.464, 2.94, 8.573], [11.415, 9.095, 13.81], [7.07, 5.573, 5.407], [9.173, 4.393, 4.806], [13.941, 0.794, 6.517], [9.725, 0.379, 3.1], [2.022, 0.106, 9.992], [9.18, 2.221, 1.549], [11.173, 2.116, 0.085], [3.045, 4.943, 7.178], [13.355, 7.053, 11.304], [4.079, 13.095, 12.354], [14.01, 2.784, 7.952], [11.859, 8.523, 9.946], [1.365, 2.53, 9.916], [0.718, 13.256, 8.134], [7.685, 0.403, 4.494], [11.627, 2.98, 8.769], [4.864, 4.21, 10.156], [1.161, 4.083, 5.82], [7.026, 1.388, 0.67], [11.524, 5.504, 12.036], [10.341, 6.806, 13.748], [4.81, 2.092, 11.397]], "Ge": [[7.955, 13.402, 13.864], [7.632, 7.609, 8.708], [4.164, 4.368, 0.363], [10.204, 6.782, 10.419], [5.975, 10.3, 1.114], [2.566, 12.092, 6.98], [3.4, 2.255, 13.447], [13.512, 10.545, 4.627], [0.809, 13.025, 11.849], [8.845, 4.73, 2.31], [6.76, 2.796, 12.751], [13.067, 11.383, 8.627], [8.639, 2.21, 5.858], [10.012, 8.011, 6.353], [3.847, 10.832, 3.892], [10.112, 1.611, 12.044], [0.245, 0.247, 13.858], [13.479, 7.551, 6.989], [5.944, 11.629, 6.939], [5.313, 3.881, 5.878], [4.235, 4.684, 2.785], [3.254, 5.937, 10.969], [12.936, 13.997, 2.575], [11.709, 7.399, 3.43], [1.399, 2.196, 2.663], [4.347, 8.857, 8.922], [2.299, 9.697, 7.743]], "Se": [[5.849, 10.712, 9.201], [4.5, 13.491, 7.154], [3.974, 0.185, 0.35], [0.776, 9.97, 9.533], [4.147, 8.175, 11.198], [2.114, 12.313, 4.641], [1.534, 8.36, 5.941], [9.023, 13.61, 11.756], [8.656, 9.487, 7.685], [12.092, 1.614, 10.696], [13.088, 9.117, 2.633], [5.495, 7.061, 7.828], [8.623, 3.333, 11.339], [11.989, 9.494, 6.39], [2.421, 11.401, 12.565], [5.105, 2.684, 3.729], [5.403, 12.065, 2.604], [6.291, 4.962, 13.632], [13.11, 2.189, 3.23], [1.037, 13.392, 1.806], [12.657, 6.049, 5.139], [0.997, 2.517, 13.586], [12.052, 12.605, 4.267], [5.058, 9.793, 5.65]], "Te": [[8.265, 9.211, 0.836], [11.567, 5.471, 1.602], [8.296, 12.426, 6.042], [10.529, 1.082, 7.315], [2.246, 5.792, 13.405], [5.94, 6.595, 3.294], [2.452, 9.043, 2.636], [2.142, 1.634, 5.446], [13.882, 8.426, 13.425], [1.432, 6.123, 9.137], [1.72, 5.094, 3.299], [9.226, 8.196, 3.838], [4.179, 8.523, 0.561], [6.284, 11.551, 12.899], [9.459, 5.743, 8.095], [12.463, 12.129, 11.247], [7.904, 7.681, 11.288], [9.221, 12.25, 1.726], [6.696, 2.429, 7.553]]}}, "structure_relaxed_by_dft": {"cubic_cell_side_angstrom": 14.047, "positions_angstrom": {"As": [[10.614, 9.868, 11.409], [11.919, 13.843, 0.303], [3.35, 2.927, 8.438], [11.17, 9.063, 13.711], [7.193, 5.229, 5.564], [9.319, 4.129, 4.866], [13.873, 0.848, 6.389], [9.716, 0.257, 3.01], [1.869, 0.116, 9.919], [9.1, 2.137, 1.546], [11.09, 2.116, 0.066], [3.088, 5.041, 7.184], [13.376, 7.151, 11.286], [4.087, 13.004, 12.173], [13.811, 2.842, 7.836], [11.854, 8.479, 9.804], [1.239, 2.582, 9.82], [0.608, 13.207, 8.032], [7.656, 0.234, 4.389], [11.424, 2.76, 8.639], [4.82, 4.18, 10.011], [1.258, 4.194, 5.709], [6.923, 1.373, 0.669], [11.598, 5.515, 12.003], [10.225, 6.728, 13.656], [4.782, 2.091, 11.303]], "Ge": [[7.821, 13.292, 13.781], [7.694, 7.77, 8.751], [4.154, 4.355, 0.381], [10.225, 6.683, 10.336], [5.804, 10.183, 1.257], [2.571, 12.074, 7.019], [3.379, 2.272, 13.34], [13.75, 10.59, 4.031], [0.712, 12.874, 11.755], [8.745, 4.609, 2.431], [6.711, 2.799, 12.686], [12.904, 11.221, 8.481], [8.663, 1.93, 5.848], [10.523, 7.823, 6.809], [3.565, 10.812, 3.846], [10.012, 1.599, 11.977], [0.246, 0.252, 13.729], [13.554, 7.722, 6.898], [5.926, 11.539, 6.8], [5.308, 3.672, 5.953], [4.314, 4.646, 2.834], [3.221, 5.919, 10.883], [12.928, 0.049, 2.553], [11.524, 7.353, 3.505], [1.417, 2.298, 2.599], [4.417, 8.917, 8.937], [2.378, 9.676, 7.739]], "Se": [[5.985, 10.731, 9.109], [4.548, 13.449, 7.133], [3.964, 0.159, 0.245], [0.767, 9.948, 9.459], [4.127, 8.162, 11.183], [2.022, 12.401, 4.739], [1.831, 8.202, 6.0], [8.822, 13.596, 11.63], [9.001, 9.531, 7.877], [12.012, 1.632, 10.679], [12.354, 9.258, 2.421], [5.591, 7.175, 7.789], [8.587, 3.383, 11.312], [12.596, 9.906, 6.127], [2.408, 11.319, 12.468], [5.039, 2.557, 3.685], [5.232, 12.031, 2.646], [6.254, 4.992, 13.519], [13.038, 2.361, 3.18], [1.121, 13.518, 1.806], [12.838, 6.136, 5.044], [0.955, 2.535, 13.404], [12.227, 12.574, 4.216], [4.874, 9.727, 5.561]], "Te": [[8.041, 9.056, 0.995], [11.414, 5.454, 1.655], [8.291, 12.107, 5.775], [10.537, 0.694, 7.298], [2.189, 5.717, 13.315], [6.052, 6.451, 3.544], [1.861, 9.474, 2.358], [2.177, 1.72, 5.348], [13.71, 8.542, 13.442], [1.307, 6.028, 9.113], [1.8, 5.241, 3.273], [9.238, 7.996, 4.482], [4.065, 8.359, 0.915], [6.155, 11.378, 12.896], [9.119, 5.635, 8.159], [12.227, 12.062, 11.302], [8.0, 7.736, 11.369], [9.172, 12.076, 1.617], [6.769, 2.162, 7.579]]}}, "run_times": ["melt and quench on a learned NEP in LAMMPS, and an anneal on PET-MAD-S 1.6, 6 runs (96 to 104 atoms): 1,155 to 1,262 s each on 4 vCPUs (AMD EPYC).", "r²SCAN+rVV10 relaxation in VASP, 6 runs (96 to 104 atoms): 306 to 1,061 s each on 16 vCPUs (AMD EPYC, Intel Xeon).", "r²SCAN response to a field in VASP, 4 runs (96 to 104 atoms): 1,879 to 3,099 s each on 16 vCPUs (AMD EPYC).", "r²SCAN+rVV10 force constants in VASP, 4 runs (96 to 104 atoms): 573 to 653 s each on 16 vCPUs (AMD EPYC).", "r²SCAN+rVV10 elastic constants in VASP, 6 runs (96 to 104 atoms): 694 to 1,499 s each on 16 vCPUs (AMD EPYC, Intel Xeon).", "HSE06 levels in VASP, 4 runs (96 to 104 atoms): 211 to 289 s each on 16 vCPUs (AMD EPYC).", "r²SCAN optical spectrum in VASP, 4 runs (96 to 104 atoms): 379 to 725 s each on 16 vCPUs (AMD EPYC, Intel Xeon)."]}